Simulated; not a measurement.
{"formula": "Cs3AsO4", "space_group": "Pnma", "property": "band gap", "method": {"name": "HSE06, without phonons or spin–orbit coupling, but for the values that name the coupling", "program": "dft", "known_error": "In our tests on crystals other than halides to which it gave 4 to 6 eV, HSE06 missed 14 measured band gaps by 0.4 eV on average, nearly always too narrow, and 28 edges of absorption by as much, either way."}, "structure": {"cell": {"a": 12.536, "b": 9.062, "c": 6.63}, "sites": [["Cs", "4c", 0.0755, 0.25, 0.1423], ["Cs", "8d", 0.1451, 0.0071, 0.6882], ["As", "4c", 0.3871, 0.25, 0.7738], ["O", "4c", 0.2713, 0.25, 0.909], ["O", "4c", 0.4909, 0.25, 0.9404], ["O", "8d", 0.1069, 0.5953, 0.1291]], "relaxed_in": "r²SCAN", "starting_structure": "a measured one from the Crystallography Open Database"}, "values": {"band_gap_eV": 5.15, "gap_type": "direct", "valence_top_at": "Γ", "conduction_bottom_at": "Γ", "least_direct_gap_eV": 5.15, "band_gap_with_spin_orbit_eV": 5.15}, "ground_state": {"method": "r²SCAN", "program": "dft", "energy_above_hull_meV_per_atom": 0, "band_gap_eV": 4.19, "magnetic_order": "none"}, "notes_on_the_results": {"notes": ["Spin–orbit coupling doesn't change the gap in r²SCAN on this structure, and so is taken not to change HSE06's."]}, "run_times": {"this_property": ["HSE06 single point with band energies (32 atoms, 8 k-points, bands at 4 k-points): 32 s on 32 vCPUs (AMD EPYC).", "r²SCAN+SOC single point with band energies (32 atoms, 12 k-points, with a search for the band edges over many further k-points): 34 s on 16 vCPUs (AMD EPYC).", "Together these used 26 vCPU-minutes.", "Of these, the runs added for a study of the band edges with spin–orbit coupling (methods run: r²SCAN+SOC) used 9.1 vCPU-minutes.", "A calculation may also rest on runs that weren't added for it."]}}